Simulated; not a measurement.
{"formula": "CsI2Br", "space_group": "Pnma", "property": "lattice thermal conductivity", "of": {"temperature_K": 600}, "method": {"name": "the phonons' Boltzmann equation with three-phonon, four-phonon and isotope scattering, and wave-like tunnelling between branches, on forces from r²SCAN+rVV10", "program": "The DFT code, phono3py 4.13 and FourPhonon 1.3, with our own scripts for the force constants", "known_error": "In our tests near 300 K, some in PBEsol, crystals that were too anharmonic for this method or had imaginary modes came out at 0.3 to 4 times the measured value."}, "notes": ["The crystal is taken as perfectly ordered, and any mixing of its elements on one kind of site, as in a solid solution, would usually lower the conductivity, and greatly if their masses differ widely.", "An element's sites are numbered in the order in which the structure lists them.", "Wavevectors q are in the reciprocal axes of the conventional cell.", "The values leave out spin–orbit coupling.", "The remaining notes are on the crystal's structure and ground state.", "The gap of a halide in r²SCAN+rVV10 is typically 25 to 35% too narrow, by our tests.", "With spin–orbit coupling a gap in r²SCAN+rVV10 is usually too narrow, so it needn't be nearer the real one than the gap without."], "caution": "Some of these results are doubtful; see the notes after them.", "values": {"conductivity_W_per_m_K": null}, "structure": {"cell": {"a": 10.803, "b": 6.544, "c": 9.627}, "sites": [["Cs", "4c", 0.1642, 0.25, 0.0456], ["I", "4c", 0.1277, 0.25, 0.5476], ["I", "4c", 0.4254, 0.25, 0.7653], ["Br", "4c", 0.3365, 0.25, 0.3632]], "relaxed_in": "r²SCAN+rVV10", "starting_structure": "a calculated one from the Materials Project"}, "ground_state": {"method": "r²SCAN+rVV10", "program": "dft", "energy_above_hull_meV_per_atom": 0, "magnetic_order": "none"}, "notes_on_the_results": {"notes": ["The conductivity isn't settled, since in displacements as large as thermal motion's at 600 K the cubic forces are 38.7% of the harmonic ones, and we trust force constants of the lattice at rest only up to 30%. The fitted force constants give no imaginary phonon.", "Its phonons' widths are on average 15.1% of their frequencies, counting none as over 100%, where we trust this perturbation theory only up to 8%. Without four-phonon scattering, whose calculated rates are unsure once they are so high, the mean width would be 9.3%. The solution itself came to 0.22 W/(m K), as a mean over directions. That and the figures below may be far off, and count as no values. In our tests, crystals that were too anharmonic mostly came out at 0.4 to 0.9 times their measured conductivities, but CuI at 4 times. The force constants were fitted to the forces in 86 randomly displaced supercells, with Born charges found by perturbation theory with r²SCAN.", "By direction, the solution came to 0.24 W/(m K) along a, 0.18 along b and 0.22 along c.", "The heat capacity is 0.97 MJ/(m³ K). In displacements as large as classical thermal motion's, the cubic forces are 39% of the harmonic ones. The strongest bonds set that figure, which says little of a loosely held atom. Over all the modes, most of which carry little heat, the phonons' widths are on average 15.1% of their frequencies, and would be 9.3% without four-phonon scattering. Four-phonon collisions make 20% of the scattering of those that carry the heat.", "Half of the heat is carried by phonons below 18 cm⁻¹, and nine tenths below 49, in a spectrum that reaches 177 and whose widest gap runs from 96 to 120. Half is carried by free paths of over 3.3 nm, in modes that hold 1.3% of the heat capacity. Half is carried by phonons that are faster than 1.1 km/s, and half by those that live longer than 2.7 ps. These medians follow whichever modes still carry the heat, so more scattering can raise them.", "By frequency, in steps of 10 cm⁻¹ from zero, the shares of the heat are 22, 34, 20, 10, 6 and 5%, with 4% above 60. By branch, counted from the lowest at each wavevector, the first 6 carry 27, 20, 21, 3, 3 and 3%, and the other 42 together 23%.", "These are the 8 modes with the largest shares of the heat on this mesh of 441 wavevectors, each with its number of equivalent wavevectors, its frequency, speed and lifetime, and their joint share: branch 3 at q = (0, 0, 1/7), ×2, 10 cm⁻¹, 1.9 km/s, 14 ps, 2.3%; branch 3 at q = (1/7, 1/9, 0), ×4, 14 cm⁻¹, 2.0 km/s, 6.9 ps, 2.2%; branch 3 at q = (1/7, 0, 0), ×2, 9 cm⁻¹, 2.1 km/s, 13 ps, 2.2%; branch 3 at q = (1/7, 1/9, 1/7), ×8, 18 cm⁻¹, 1.9 km/s, 3.8 ps, 2.0%; branch 1 at q = (1/7, 0, 0), ×2, 5 cm⁻¹, 1.1 km/s, 38 ps, 1.9%; branch 1 at q = (0, 1/9, 0), ×2, 6 cm⁻¹, 1.1 km/s, 27 ps, 1.8%; branch 1 at q = (1/7, 1/9, 1/7), ×8, 8 cm⁻¹, 1.00 km/s, 12 ps, 1.7%; branch 3 at q = (0, 1/9, 0), ×2, 12 cm⁻¹, 2.1 km/s, 7.0 ps, 1.7%. The modes nearest Γ also stand for the longer waves that the mesh misses, so their shares, and those of the lowest frequencies, depend on the mesh. The four-phonon rates are sampled at random, so the lifetime and share of a mode that is scattered mostly that way can be far off.", "It would be 14% higher without four-phonon scattering, the same with one isotope of each element, and the same by relaxation times, which treat every collision as resisting the flow. Tunnelling between modes gives 49% of it, or 0.11 W/(m K), which is left out of the shares of the heat above. Our own correction for the longest sound waves, which phono3py's mesh samples poorly, gives 6% of the conductivity. In grains of 100 nm, whose walls scatter every phonon, it is 0.21 W/(m K), or 95% as much. That includes 0.11 W/(m K) of tunnelling, which was calculated again with the walls' scattering added to the modes' widths. Of the heat in those grains, tunnelling aside, half is carried below 19 cm⁻¹ and nine tenths below 50, and the lowest three branches carry 66%. With tunnelling, the conductivity within such a grain is 0.23 W/(m K) along a, 0.17 along b and 0.22 along c. Tunnelling isn't calculated again for the mean values without four-phonon scattering and with one isotope of each element, but is held at 0.11 W/(m K).", "By the fitted force constants, the lowest optical mode at Γ is 29 cm⁻¹, moving the atoms mostly along b, with 47% of its kinetic energy on Cs, 33% on Br and 20% on I (11% on I2); and the lowest mode of the waves that double the cell, at q = (1/2, 0, 1/2), is 17 cm⁻¹, with 42% of its kinetic energy on Cs, 37% on I (25% on I2 and 12% on I1) and 21% on Br. Under 40 cm⁻¹ the fit can be off by tens of cm⁻¹, and can hide a weak instability. A mode can be low because its atoms are heavy, so these shares needn't show which atom is held most loosely.", "At 600 K its phonons are strongly damped. Heat then also shifts their frequencies, which is left out, and can change the value by a third or more.", "A separate calculation of its harmonic spectrum, by frozen waves, found no imaginary mode at its own wavevectors."]}, "run_times": {"this_property": ["Drawing of randomly displaced supercells: 2 s on 4 vCPUs (AMD EPYC).", "r²SCAN+rVV10 single point, 90 runs: from 7 s (48 atoms, 2 k-points) to 57 s (80 atoms, 4 k-points) on 16 vCPUs (Intel Xeon), summing to 38 min.", "r²SCAN DFPT permittivity and Born charges with their ground state (16 atoms, 24 k-points, further k-points of its own for the field's response): 32 s on 16 vCPUs (Intel Xeon).", "phono3py and FourPhonon, phonon Boltzmann transport with three-phonon scattering and randomly sampled four-phonon processes, after a fit of force constants to given forces (16 atoms, 441 three-phonon q-points): 2.9 min on 16 vCPUs (Intel Xeon).", "Together these used 11 vCPU-hours."]}}